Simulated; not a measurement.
{"formula": "Mg5AuGa2", "space_group": "Pbam", "property": "plasma frequency and Fermi velocity", "method": {"name": "r²SCAN", "program": "The DFT code and BoltzTraP2 26.3.1", "known_error": "In our tests on 28 metals, its plasma frequencies missed the measured ones by 13% in the median and were mostly too high, most of all in the magnets Fe and FeSn, at 1.7 and 2.6 times the measured."}, "notes": ["BoltzTraP2 interpolated the bands from 2070 irreducible k-points. The sums over the Fermi surface are at 300 K, without spin–orbit coupling. The plasma frequency is Drude's, unscreened. All electrons are taken to have one mean free path λ, which isn't calculated. Correlations that make electrons heavier are left out."], "structure": {"cell": {"a": 5.956, "b": 11.452, "c": 4.517}, "sites": [["Mg", "2a", 0, 0, 0], ["Mg", "4g", 0.1233, 0.2684, 0], ["Mg", "4h", 0.1669, 0.6022, 0.5], ["Au", "2c", 0, 0.5, 0], ["Ga", "4h", 0.1337, 0.8532, 0.5]], "relaxed_in": "r²SCAN", "starting_structure": "a calculated one from the Alexandria database"}, "values": {"plasma_frequency_eV": 5.7, "rms_fermi_velocity_1e5_m_per_s": 8.68, "resistivity_times_mean_free_path_1e-16_ohm_m2": 14.0, "lowest_plasma_frequency_eV": 5.23, "highest_plasma_frequency_eV": 6.11, "resistivity_times_mean_free_path_along_best_axis_1e-16_ohm_m2": 12.8, "resistivity_times_mean_free_path_along_worst_axis_1e-16_ohm_m2": 15.4}, "ground_state": {"method": "r²SCAN", "program": "dft", "energy_above_hull_meV_per_atom": 48, "magnetic_order": "none"}, "notes_on_the_results": {"notes": ["The plasma frequency is 6.11 eV along b, 5.73 along a and 5.23 along c, with a root mean square of 5.70. On their own k-mesh, these sums have 0.32 states per eV and atom at the Fermi level.", "The resistivity times λ is 12.8 × 10⁻¹⁶ Ω m² along b, 14.0 along a and 15.4 along c, with a harmonic mean of 14.0."]}, "run_times": {"this_property": ["r²SCAN single point with band energies, 10 runs (16 atoms, 168 k-points): from 11 s (bands at 54 k-points) to 51 s (bands at 1,035 k-points) on 16 vCPUs (AMD EPYC), summing to 4.4 min.", "BoltzTraP2, band interpolation and Boltzmann transport, 5 runs (16 atoms): from 12 s (9 bands, 54 irreducible k-points) to 43 s (10 bands, 2,070 irreducible k-points) on 4 vCPUs (Intel Xeon), summing to 98 s.", "Together these used 77 vCPU-minutes."]}}